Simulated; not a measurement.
{"formula": "Bi2MnSe4", "space_group": "C2/m", "property": "a calculation that gave no result", "of": {"calculation": "the electrons' response", "settings": {"functional": "hse06"}}, "method": {"name": "the electrons' response in HSE06, for the crystal as relaxed in r²SCAN+rVV10", "program": "dft"}, "notes": ["The remaining notes are on the crystal's structure and ground state.", "Without spin–orbit coupling, the gap in r²SCAN+rVV10 of a compound of Pb, Bi or Po can be far wider than the real one, as it is in PbTe and Bi₂Te₃.", "With spin–orbit coupling a gap in r²SCAN+rVV10 is usually too narrow, so it needn't be nearer the real one than the gap without.", "r²SCAN+rVV10 can choose the wrong magnetic order, or give one to a crystal that really has none."], "caution": "The crystal's structure or ground state is in some doubt; see the notes after the results.", "structure": {"cell": {"a": 13.221, "b": 4.057, "c": 15.274, "beta": 115.54}, "sites": [["Bi", "4i", 0.2201, 0, 0.3714], ["Bi", "4i", 0.3518, 0, 0.1398], ["Mn", "2a", 0, 0, 0], ["Mn", "2c", 0, 0, 0.5], ["Se", "4i", 0.0144, 0, 0.1747], ["Se", "4i", 0.1663, 0, 0.6797], ["Se", "4i", 0.3425, 0, 0.9561], ["Se", "4i", 0.4015, 0, 0.557]], "relaxed_in": "r²SCAN+rVV10", "starting_structure": "a calculated one from the Materials Project"}, "ground_state": {"method": "r²SCAN+rVV10", "program": "dft", "energy_above_hull_meV_per_atom": 1, "magnetic_order": "antiferromagnetic"}, "notes_on_the_results": {"notes": ["It was stopped before it finished.", "The remaining notes are on the crystal's structure and ground state.", "The ground state's band edges weren't searched for again with spin–orbit coupling, so its gap with that may be too wide."]}, "run_times": {"this_calculation": ["HSE06 single point (28 atoms, 18 k-points, spin-polarised): 2.4 min on 16 vCPUs (AMD EPYC).", "HSE06 DFPT permittivity and Born charges with their ground state, unfinished (28 atoms, 18 k-points, spin-polarised): 12 h on 32 vCPUs (AMD EPYC).", "Together these used 382 vCPU-hours."]}}